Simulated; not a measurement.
{"formula": "In5Ge", "space_group": "Cmmm", "property": "electric field gradients and quadrupole couplings", "method": {"name": "r²SCAN", "program": "dft", "known_error": "In our tests on 74 crystals, 83 quadrupole couplings of various elements lay typically 10% from the measured ones, and within 25% four times in five, though small ones can be far off."}, "notes": ["The gradients are for atoms at rest. Vzz is the tensor's principal value of largest size. A coupling is the size of eQVzz/h, for the isotope's tabulated quadrupole moment Q (Stone, IAEA, INDC(NDS)-0833, 2021). A site's number counts its element's sites in the structure's order.", "Spin–orbit coupling is left out, which can move the gradients at and beside In. In our tests it moved some heavy elements' by next to nothing, and Bi's in Bi₂Se₃ by over half."], "caution": "Some of these results are doubtful; see the notes after them.", "structure": {"cell": {"a": 4.587, "b": 16.835, "c": 3.958}, "sites": [["In", "2a", 0, 0, 0], ["In", "4i", 0, 0.3622, 0], ["In", "4j", 0, 0.1846, 0.5], ["Ge", "2c", 0.5, 0, 0.5]], "relaxed_in": "r²SCAN", "starting_structure": "a calculated one from the Alexandria database"}, "values": {"sites": {"In1": {"Vzz_1e21_V_per_m2": 7.23, "asymmetry": 0.69, "Vzz_axis": "along b", "isotope": "115In", "quadrupole_coupling_size_MHz": 135, "highest_NQR_line_MHz": 21.6}, "In2": {"Vzz_1e21_V_per_m2": -2.75, "asymmetry": 0.47, "Vzz_axis": "along a", "isotope": "115In", "quadrupole_coupling_size_MHz": 51.4, "highest_NQR_line_MHz": 8.41}, "In3": {"Vzz_1e21_V_per_m2": -7.89, "asymmetry": 0.81, "Vzz_axis": "along a", "isotope": "115In", "quadrupole_coupling_size_MHz": 147, "highest_NQR_line_MHz": 23.2}, "Ge": {"Vzz_1e21_V_per_m2": 1.03, "asymmetry": 0.02, "isotope": "73Ge", "quadrupole_coupling_size_MHz": 4.9, "highest_NQR_line_MHz": 0.816}}}, "ground_state": {"method": "r²SCAN", "program": "dft", "energy_above_hull_meV_per_atom": 102, "magnetic_order": "none"}, "notes_on_the_results": {"notes": ["By Löwdin's projections, In1's p orbital along the axis of Vzz holds 0.49 electrons, and the two across it 0.57 each on average; In2's p orbital along the axis of Vzz holds 0.64 electrons, and the two across it 0.56 each on average; In3's p orbital along the axis of Vzz holds 0.63 electrons, and the two across it 0.51 each on average. These counts move charge from anions to cations, so they compare only between sites with like neighbours, and to about 0.03 electron. In our tests an imbalance of under 0.2 electron followed the gradient poorly.", "At Ge, a coarser mesh of k-points may change the gradient by up to a quarter, or by 0.04 × 10²¹ V/m² where it is small.", "Where the asymmetry is near 1, Vzz's sign and axis say little."]}, "run_times": {"this_property": ["r²SCAN single point with electric field gradients (6 atoms, 2,592 k-points): 16 s on 16 vCPUs (AMD EPYC).", "r²SCAN single point with electric field gradients (6 atoms, 1,200 k-points): 25 s on 4 vCPUs (AMD EPYC).", "r²SCAN single point (6 atoms, 576 k-points): 23 s on 4 vCPUs (AMD EPYC).", "Together these used 7.5 vCPU-minutes."]}}